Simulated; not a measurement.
{"formula": "Na2AgInBr6", "space_group": "R3", "property": "effective masses", "method": {"name": "r²SCAN+rVV10 without spin–orbit coupling or phonons, as the bare bands' conductivity masses, averaged over each edge's carriers at 300 K", "program": "The DFT code and BoltzTraP2 26.3.1", "known_error": "In our tests against HSE06 with spin–orbit coupling, r²SCAN's mean masses were 8% off for the electrons of 12 semiconductors and 13% off for the holes of nine, which were mostly too light."}, "notes": ["A carrier's mass is the harmonic mean over directions.", "The distance to the next band is the least at one k-point, among the states within 0.1 eV of the edge.", "Spin–orbit coupling on its heavy atoms can change the masses markedly.", "Coordinates of k are in the reciprocal axes of the conventional cell.", "The remaining notes are on the crystal's structure and ground state.", "r²SCAN+rVV10 puts Cu's and Ag's filled d levels too high, so such a compound's gap is typically 1 to 2 eV too narrow, and can close."], "structure": {"cell": {"a": 7.16, "c": 19.015}, "sites": [["Na", "3a", 0, 0, 0], ["Na", "3a", 0, 0, 0.4907], ["Ag", "3a", 0, 0, 0.1964], ["In", "3a", 0, 0, 0.688], ["Br", "9b", 0.0037, 0.3745, 0.4323], ["Br", "9b", 0.0403, 0.6825, 0.2674]], "relaxed_in": "r²SCAN+rVV10", "starting_structure": "a calculated one from the Alexandria database"}, "values": {"electron_mass_mₑ": 0.43, "electron_masses_by_direction_mₑ": {"in the ab plane": 0.46, "along c": 0.37}, "electron_density_of_states_mass_mₑ": 0.41, "effective_density_of_conduction_states_at_300_K_per_cm3": 6.7e+18, "conduction_bottom_at": "Γ", "distance_to_the_next_conduction_band_eV": 3.31, "hole_mass_mₑ": 2.4, "hole_masses_by_direction_mₑ": {"in the ab plane": 3.0, "along c": 1.7}, "hole_density_of_states_mass_mₑ": 5.4, "effective_density_of_valence_states_at_300_K_per_cm3": 3.1e+20, "valence_top_at": "near k = (0, 0, 0.22)", "distance_to_the_next_valence_band_eV": 0.0}, "ground_state": {"method": "r²SCAN+rVV10", "program": "dft", "energy_above_hull_meV_per_atom": 23, "magnetic_order": "none"}, "run_times": {"this_property": ["r²SCAN+rVV10 single point with band energies, 3 runs (10 atoms, 50 k-points): from 10 s (bands at 1 k-point) to 25 s (bands at 40 k-points) on 4 vCPUs (Intel Xeon), summing to 54 s.", "r²SCAN+rVV10 single point with band energies, 4 runs (10 atoms, 50 k-points): from 17 s (bands at 276 k-points) to 37 s (bands at 320 k-points) on 16 vCPUs, summing to 1.7 min.", "BoltzTraP2, band interpolation and Boltzmann transport (10 atoms, 3 bands, 568 irreducible k-points): 19 s on 4 vCPUs (AMD EPYC).", "Together these used 32 vCPU-minutes."]}}